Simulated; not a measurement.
{"formula": "Os2B3", "space_group": "P6_3/mmc", "property": "relaxed structure and formation energy", "method": {"name": "r²SCAN", "program": "our DFT code", "known_error": "On alloys and other crystals with few anions or none in our tests, it missed measured formation enthalpies by 0.05 eV per atom and volumes by 1.5% on average. Its competing phases and elements may have used one too. Put on one zero, their energies agreed within 0.13 meV per atom in nine of ten, but about one magnetic run in fifty ended in another state."}, "notes": ["A learned potential took the relaxation's first steps, and DFT finished it. No distortion of lower symmetry was looked for, except any that an order of spins or orbitals brings, so the crystal may be unstable against one.", "The values with spin–orbit coupling rest on a further run, with no atom moved. All the others leave it out. In our tests on six compounds, our DFT code and VASP differed by 0.01 eV per atom on average in the coupling's effect on the formation energy.", "The hull is built from a list of measured and predicted phases of these elements, in the same method. Most of those were relaxed by a learned potential and then loosely by DFT, which in a few left the potential's cell as it was.", "In our tests the cohesive energies of 22 transition metals missed by 0.4 eV per atom on average, and a compound carries its elements' errors in proportion.", "The states at the Fermi level are averaged over about 0.1 eV.", "A label such as B1 counts that element's sites, in the structure's order.", "The formation energy is relative to hcp Os and α-rhombohedral B.", "Our list of phases has no other structure of this formula, so none was compared."], "structure": {"cell": {"a": 2.928, "c": 12.87}, "sites": [["Os", "4f", "1/3", "2/3", 0.6399], ["B", "2c", "1/3", "2/3", 0.25], ["B", "4f", "1/3", "2/3", 0.031]], "relaxed_in": "r²SCAN", "before_relaxation": {"source": "a calculated one from the Materials Project", "space_group": "P6_3/mmc", "cell": {"a": 2.933, "c": 12.892}, "sites": [["Os", "4f", "1/3", "2/3", 0.6398], ["B", "2c", "1/3", "2/3", 0.25], ["B", "4f", "1/3", "2/3", 0.0308]]}}, "values": {"formation_energy_eV_per_atom": -0.274, "energy_above_hull_meV_per_atom": 0, "cohesive_energy_eV_per_atom": 7.24, "band_gap_eV": 0.0, "states_at_fermi_level_per_eV_per_atom": 0.16, "unenhanced_sommerfeld_coefficient_mJ_per_K2_per_mol_of_atoms": 0.38, "density_g_per_cm3": 14.35, "volume_Å3_per_atom": 9.56, "magnetic_order": "none", "formation_energy_with_spin_orbit_eV_per_atom": -0.252, "band_gap_with_spin_orbit_eV": 0.0, "states_at_fermi_level_with_spin_orbit_per_eV_per_atom": 0.17, "dimensions_of_bonding": 3, "is_polar": false, "nearest_neighbours_Å": {"B–B": 1.87, "Os–B": 2.2}, "neighbours": {"Os": "7 B (4 at 2.20 and 3 at 2.21 Å) and 7 Os (1 at 2.83 and 6 at 2.93 Å)", "B1": "6 Os at 2.21 Å", "B2": "3 B at 1.87 Å and 4 Os at 2.20 Å"}, "lowest_mixture_of_other_formulas": [{"formula": "Os3B4", "space_group": "P6_3/mmc", "share_of_atoms": 0.7, "formation_energy_eV_per_atom": -0.278, "structure_is_from": "our own calculations"}, {"formula": "OsB2", "space_group": "Pmmn", "share_of_atoms": 0.3, "formation_energy_eV_per_atom": -0.232, "structure_is_from": "the Materials Project"}], "energy_above_that_mixture_meV_per_atom": -9}, "measured": ["The measured bulk modulus is 397 GPa, with non-hydrostatic compression, at room temperature, by x-ray diffraction under pressure (Burrage et al., Journal of Physics Condensed Matter, 2020).", "Measured: density 14.48 g/cm³ (hexagonal, theoretical density from lattice)."], "notes_on_the_results": {"notes": ["The relaxed crystal is itself among the listed phases, one from the Materials Project, and the Materials Project or the COD lists a sample in its space group.", "No lower state came from starting with parallel spins."]}, "run_times": {"relaxation_and_ground_state": ["Our DFT code, r²SCAN single point, 5 runs (10 atoms): from 5 s (432 k-points, light settings) to 10 s (1,156 k-points) on 4 vCPUs (AMD EPYC), summing to 37 s.", "Our DFT code, r²SCAN relaxation (10 atoms, 507 k-points, 6 steps): 10 s on 4 vCPUs (AMD EPYC).", "Our DFT code, r²SCAN single point with band energies (10 atoms, 507 k-points, bands at 174 k-points): 12 s on 4 vCPUs (AMD EPYC).", "Our DFT code, r²SCAN single point with density of states (10 atoms, 300 k-points, 2,400-point k-mesh for the density of states): 12 s on 4 vCPUs (AMD EPYC).", "Our DFT code, r²SCAN+SOC single point with density of states (10 atoms, 300 k-points, 2,400-point k-mesh for the density of states): 13 s on 16 vCPUs (AMD EPYC).", "Together these used 8.2 vCPU-minutes."]}}